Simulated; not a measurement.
{"formula": "Sr2YTaO6", "space_group": "Fm-3m", "property": "refractive index and optical absorption", "method": {"name": "r²SCAN by independent particles, moved to HSE06's gap, without excitons, local fields, phonons or spin–orbit coupling", "program": "dft", "known_error": "In our tests on 54 crystals with direct gaps over 1.2 eV, it missed the refractive index measured below the gap by 3% on average, while Abbe numbers were about a quarter too high, and absorption near the edge was often only half the measured."}, "notes": ["The onsets share the error of HSE06's gap. In our tests on 35 oxides of early transition metals to which it gave over 4 eV, HSE06's gap was always wider than the measured one, mostly an edge of absorption, by 1.0 eV on average.", "The remaining notes are on the crystal's structure and ground state.", "In a wide-gap oxide of Ti, V, Nb, Ta, Mo or W, the gap in r²SCAN is typically 0 to 15% below the measured edge of absorption, by our tests."], "caution": "Some of these results are doubtful; see the notes after them.", "values": {"refractive_index_at_long_wavelengths": 1.95, "electronic_permittivity": 3.8, "refractive_index_at_589_nm": 1.99, "abbe_number": 37, "onset_of_direct_absorption_at_1_per_μm_eV": 5.39, "onset_above_band_gap_eV": 0.34, "onset_of_direct_absorption_at_10_per_μm_eV": 5.7, "direct_absorption_at_589_nm_per_μm": 0, "efficiency_of_an_ideal_solar_cell_0.5_μm_thick_by_direct_absorption_percent": 0.0}, "structure": {"cell": {"a": 8.344}, "sites": [["Sr", "8c", 0.25, 0.25, 0.25], ["Y", "4a", 0, 0, 0], ["Ta", "4b", 0.5, 0.5, 0.5], ["O", "24e", 0.2631, 0, 0]], "relaxed_in": "r²SCAN", "starting_structure": "a guess, made by putting other elements into another crystal's structure, and relaxing or resizing it with learned potentials"}, "ground_state": {"method": "r²SCAN", "program": "dft", "energy_above_hull_meV_per_atom": 67, "magnetic_order": "none"}, "notes_on_the_results": {"notes": ["Every transition is moved up by 0.98 eV, which makes the least direct gap 5.05 eV, as in HSE06. That is also its band gap.", "The transition across r²SCAN's least direct gap, at Γ, is forbidden or nearly so: its Kane energy 2|p|²/m is under 0.01 eV. The first transition at that point whose mean Kane energy is 1 eV or more lies 0.32 eV higher.", "Direct absorption that is under 1 per μm, but can still matter in a thick piece, begins at the least direct gap of 5.05 eV.", "Up to 12 eV, the mean ε₂, smoothed by 0.1 eV, has peaks of 6.1 at 7.1 eV, 5.9 at 8.2 eV and 4.5 at 11.2 eV.", "Spin–orbit coupling, which is left out, narrows the least direct gap by 0.08 eV, and may move the onsets by as much.", "The remaining notes are on the crystal's structure and ground state.", "The crystal lies 67 meV per atom above another structure of this formula, a measured one (COD 2100266) in space group P2_1/c."]}, "run_times": {"this_property": ["HSE06 single point (10 atoms, 4×4×4 k-mesh): 10 s on 16 vCPUs (AMD EPYC).", "r²SCAN single point with independent-particle optics (10 atoms, 5×5×5 k-mesh, 92 bands, k·p interpolation between the k-points): 21 s on 4 vCPUs (AMD EPYC).", "r²SCAN single point with independent-particle optics (10 atoms, 5×5×5 k-mesh, 1 k-point for the optics, 39 empty bands): 5 s on 4 vCPUs (AMD EPYC).", "Together these used 4.4 vCPU-minutes."]}}